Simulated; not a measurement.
{"formula": "Gd2MoO6", "space_group": "C2/c", "property": "vacancy", "of": {"defect": "O vacancy", "charge": 0}, "method": {"name": "r²SCAN supercell, relaxed in a fixed cell", "program": "dft", "known_error": "In 25 pure metals the vacancy's energy was 0.3 eV from the measured one on average and up to 1.1 eV off, and O's in twelve oxides 0.8 eV and up to 1.9; no alloy or metallic compound was checked, and of magnetic compounds only two oxides, whose O vacancies were 0.3 and 0.9 eV too high."}, "notes": ["Only the neutral defect was calculated, though in a crystal with a gap a charged one may cost less.", "An element's sites are numbered in the order in which the structure lists them.", "The remaining notes are on the crystal's structure and ground state.", "The gap in r²SCAN is typically 20 to 30% too narrow, by our tests.", "r²SCAN can choose the wrong magnetic order, or give one to a crystal that really has none."], "caution": "The crystal's structure or ground state is in some doubt; see the notes after the results.", "values": {"formation_energy_with_its_atom_put_in_its_element_eV": null, "element_as": null, "change_of_net_moment_muB": null}, "structure": {"cell": {"a": 16.542, "b": 11.184, "c": 5.421, "beta": 108.26}, "sites": [["Gd", "4e", 0, 0.1096, 0.25], ["Gd", "4e", 0, 0.6349, 0.25], ["Gd", "8f", 0.1689, 0.1166, 0.881], ["Mo", "8f", 0.1544, 0.3588, 0.4396], ["O", "8f", 0.073, 0.2367, 0.5862], ["O", "8f", 0.0808, 0.4668, 0.4848], ["O", "8f", 0.092, 0.0175, 0.0796], ["O", "8f", 0.1063, 0.2795, 0.1385], ["O", "8f", 0.2276, 0.2971, 0.736], ["O", "8f", 0.2337, 0.4469, 0.3619]], "relaxed_in": "r²SCAN", "starting_structure": "a calculated one from the Materials Project"}, "ground_state": {"method": "r²SCAN", "program": "dft", "energy_above_hull_meV_per_atom": 0, "magnetic_order": "antiferromagnetic", "kind_of_order_is_decided_in_this_method": false}, "notes_on_the_results": {"notes": ["Its energy isn't settled. It changes the moments of atoms over 5.0 Å away by up to 0.4 μB, so the supercell has left the crystal's magnetic state. In a supercell of 72 atoms that repeats every 10.0 Å, the calculation gave 4.54 eV for the vacancy on O5, against O₂ molecules. A lone vacancy's energy in this crystal may be very different, so nothing here counts as a value. A learned potential (PET-OMat) gave DFT its first guess.", "The remaining notes are on the crystal's structure and ground state.", "The magnetic order is undecided, since the lowest states are too close to rank with confidence."]}, "run_times": {"this_property": ["The learned potential PET-OMat, relaxations of a supercell with a vacancy (71 atoms, 6 defect positions): 89 s on 16 vCPUs (AMD EPYC).", "r²SCAN relaxation in a fixed cell, 13 runs (9 k-points, spin-polarised): from 2.0 min (71 atoms, 9 steps) to 8.1 min (71 atoms, 30 steps) on 16 vCPUs (AMD EPYC), summing to 50 min.", "r²SCAN single point, 12 runs (spin-polarised): from 25 s (36 atoms, 18 k-points) to 2.3 min (71 atoms, 9 k-points) on 16 vCPUs (AMD EPYC), summing to 16 min.", "Together these used 18 vCPU-hours.", "Its runs, timed or not, include those on the perfect crystal, but not any shared ones behind its element's energy."]}}